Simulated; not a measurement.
{"formula": "HfNb4Ir5", "space_group": "P4/mmm", "property": "optical response and colour of a metal", "method": {"name": "r²SCAN", "program": "dft", "known_error": "In our tests on 21 metals, its reflectance near 633 nm missed the measured one by 4 percentage points in the median, but by 19 to 28 in copper, TiN and AuAl₂, and in an earlier test by 38 in VN."}, "notes": ["The spectrum is that of independent particles, without local fields or spin–orbit coupling. The free electrons' damping isn't calculated, but taken as 0.1 eV. The transitions between bands are smeared by 0.1 eV, and their lifetimes, which would smooth peaks and dips, are left out.", "A reflectance is a flat surface's at normal incidence, and the colour is that of its mirror reflection in daylight. They and ε are means over polarisations. The film is free-standing and has that mean ε, and the sunlight is AM1.5G. The sphere is far smaller than the wavelength, and a value for a range is a mean over photon energy.", "The lowest plasmon is taken as the first energy at which ε₁ rises through zero with an ε₂ under 2, or under 5 if that zero is sharp. The strongest peak of energy loss can lie far higher. Over 8 eV ε₁ often grazes zero, so the plasmon can be many eV wide, and another zero could have counted. Its energy hasn't been tested against measurement."], "structure": {"cell": {"a": 2.905, "c": 19.095}, "sites": [["Hf", "1a", 0, 0, 0], ["Nb", "2g", 0, 0, 0.2004], ["Nb", "2g", 0, 0, 0.4001], ["Ir", "1d", 0.5, 0.5, 0.5], ["Ir", "2h", 0.5, 0.5, 0.1006], ["Ir", "2h", 0.5, 0.5, 0.3001]], "relaxed_in": "r²SCAN", "starting_structure": "a calculated one from the Alexandria database"}, "values": {"unscreened_plasma_energy_of_free_electrons_eV": 6.95, "least_unscreened_plasma_energy_over_polarisations_eV": 6.47, "polarisation_of_plasmon_and_onset": "none, as they are those of the mean ε", "lowest_plasmon_eV": 13.27, "interband_onset_eV": null, "reflectance_percent": {"450 nm": 59, "550 nm": 56, "633 nm": 50, "650 nm": 49}, "permittivity_at_633_nm": {"ε1": 15, "ε2": 23}, "interband_ε2": {"0.5 eV": 44, "0.75 eV": 27, "1 eV": 13, "1.25 eV": 6.8, "1.5 eV": 7.8, "2 eV": 23, "3 eV": 28, "5 eV": 13}, "colour_CIELAB": {"L*": 79, "a*": -2, "b*": -4, "C*": 4}, "sunlight_absorbed_by_an_opaque_piece_percent": 38, "daylight_through_a_10_nm_film_percent": 14, "width_of_hyperbolic_range_eV": 0.0, "absorption_of_a_small_sphere_in_water_um2_per_um3": {"400 to 700 nm": 7.9, "700 to 1350 nm": 7.0}, "mean_interband_ε2_from_800_to_2500_nm": 17}, "ground_state": {"method": "r²SCAN", "program": "dft", "energy_above_hull_meV_per_atom": 51, "magnetic_order": "none"}, "notes_on_the_results": {"notes": ["The free electrons' plasma energy is 6.95 eV (7.2 across c and 6.5 along c). The mean ε₁ first rises through zero at 1.47 eV, but with an ε₂ of 8.8 that is too damped to count as a plasmon. The lowest zero that is sharp, or has little loss, is the plasmon at 13.27 eV.", "Up to 8 eV, the mean ε₂ of the transitions between bands has a local peak of 31 at 2.5 eV. It is already over 1 at 0.3 eV, the lowest energy that is looked at, so no onset is given. A clear window, in which it stays under 1 just above the plasmon, is looked for only where the plasmon lies under 5 eV.", "At 633 nm, depending on the polarisation, it reflects 53% across c and 45% along c, a contrast of 8 points.", "Between 0.5 and 5 eV, a small sphere of it in water absorbs with its most prominent peak at 1.41 eV, where its cross-section for each volume is 18 μm² per μm³ and ε is −4.9 + 7.9i for the polarisation that absorbs most. By 5 eV that cross-section has risen further, to 44. The sphere's plasmon needs ε₁ near −3.5 and a small ε₂.", "From 2.73 eV to 4.70 eV, ε₁ is negative for one polarisation and positive for another, and that is the widest of several such stretches. But to count as hyperbolic it has to be larger in size than ε₂ in both, and no such range is 0.05 eV wide. Within that stretch it comes nearest at 2.90 eV, where ε is −5.3 + 33i across c and 3.9 + 23i along c."]}, "run_times": {"this_property": ["r²SCAN single point with independent-particle optics (10 atoms, 484 k-points, 242-point k-mesh for the optics, 185 bands, k·p interpolation between the k-points): 2.6 min on 4 vCPUs (AMD EPYC)."]}}